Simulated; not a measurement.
{"formula": "Y2Ga7", "space_group": "P-3m1", "property": "relaxed structure and formation energy", "method": {"name": "r²SCAN", "program": "dft", "known_error": "On alloys and other crystals with few anions or none in our tests, it missed measured formation enthalpies by 0.05 eV per atom and volumes by 1.5% on average. Its competing phases and elements may have used any of our builds. Put on one zero, their energies agreed within 0.13 meV per atom in nine of ten, but about one magnetic run in fifty ended in another state."}, "notes": ["A learned potential took the relaxation's first steps, and DFT finished it. No distortion of lower symmetry was looked for, except any that an order of spins or orbitals brings, so the crystal may be unstable against one.", "The hull is built from a list of measured and predicted phases of these elements, in the same method. Most of those were relaxed by a learned potential and then loosely by DFT, which in a few left the potential's cell as it was.", "In our tests the cohesive energies of 22 transition metals missed by 0.4 eV per atom on average, and a compound carries its elements' errors in proportion.", "The states at the Fermi level are averaged over about 0.1 eV.", "A label such as Ga1 counts that element's sites, in the structure's order.", "The formation energy is relative to hcp Y (ferromagnetic in r²SCAN, unlike the real metal; the moments lower that metal by about 40 meV per Y atom) and α-Ga.", "Our list of phases has no other structure of this formula, so none was compared."], "structure": {"cell": {"a": 5.904, "c": 5.631}, "sites": [["Y", "2d", "1/3", "2/3", 0.1429], ["Ga", "1a", 0, 0, 0], ["Ga", "6i", 0.1807, 0.8193, 0.6662]], "relaxed_in": "r²SCAN", "before_relaxation": {"source": "a calculated one from the Open Quantum Materials Database", "space_group": "P-3m1", "cell": {"a": 5.949, "c": 5.655}, "sites": [["Y", "2d", "1/3", "2/3", 0.1444], ["Ga", "1a", 0, 0, 0], ["Ga", "6i", 0.1809, 0.8191, 0.6671]]}}, "values": {"formation_energy_eV_per_atom": -0.493, "energy_above_hull_meV_per_atom": 32, "cohesive_energy_eV_per_atom": 3.62, "band_gap_eV": 0.0, "states_at_fermi_level_per_eV_per_atom": 0.29, "unenhanced_sommerfeld_coefficient_mJ_per_K2_per_mol_of_atoms": 0.68, "density_g_per_cm3": 6.51, "volume_Å3_per_atom": 18.89, "magnetic_order": "none", "dimensions_of_bonding": 3, "is_polar": false, "nearest_neighbours_Å": {"Ga–Ga": 2.63, "Y–Ga": 3.11}, "neighbours": {"Y": "15 Ga at 3.11 to 3.50 Å and 3 Y at 3.77 Å", "Ga1": "6 Ga at 2.64 Å and 6 Y at 3.50 Å [icosahedron]", "Ga2": "7 Ga (5 at 2.63 to 2.70 and 2 at 3.20 Å) and 4 Y (1 at 3.11, 2 at 3.14 and 1 at 3.33 Å)"}, "lowest_mixture_of_other_formulas": [{"formula": "Y3Ga8", "space_group": "C2/m", "share_of_atoms": 0.611, "formation_energy_eV_per_atom": -0.64, "structure_is_by_analogy": true}, {"formula": "YGa6", "space_group": "P4/nbm", "share_of_atoms": 0.389, "formation_energy_eV_per_atom": -0.345, "structure_is_from": "the Materials Project"}], "energy_above_that_mixture_meV_per_atom": 32}, "notes_on_the_results": {"notes": ["The relaxed crystal is itself among the listed phases, one from OQMD.", "No lower state came from starting with parallel or opposed spins."]}, "run_times": {"relaxation_and_ground_state": ["The learned potential PET-MAD, first guess at the structure, which DFT may not use (9 atoms): 14 s on 4 vCPUs (AMD EPYC).", "r²SCAN single point, 10 runs: from 7 s (9 atoms, 180 k-points, light settings) to 36 s (18 atoms, 144 k-points, spin-polarised, light settings) on 4 vCPUs, summing to 2.3 min.", "r²SCAN single point (18 atoms, 90 k-points, spin-polarised, light settings): 12 s on 16 vCPUs (AMD EPYC).", "r²SCAN relaxation (9 atoms, 336 k-points, 6 steps): 4 s on one H100 GPU.", "r²SCAN relaxation (9 atoms, 675 k-points, 4 steps): 32 s on 4 vCPUs (Intel Xeon Platinum 8259CL).", "r²SCAN single point with band energies (9 atoms, 336 k-points, bands at 188 k-points): 7 s on 16 vCPUs (AMD EPYC).", "Together these used 17 vCPU-minutes and 4 s of an H100."]}}